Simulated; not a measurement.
{"material": "amorphous Mg₀.₆Hf₀.₄O₀.₈₅N₀.₃₇ on SiGe", "family": "amorphous insulators on silicon, germanium and other cubic channels", "design": {"channel": "SiGe", "host": "Mg", "guest": "Hf", "share": 0.4, "nitrogen": 0.3}, "what": "band alignment of amorphous Mg₀.₆Hf₀.₄O₀.₈₅N₀.₃₇ and SiGe(001), as the mean of 10 stacks", "method": "A stack is periodic, with two abrupt interfaces on SiGe(001), and has no native oxide, interlayer, hydrogen or fixed charge. The insulator has just enough extra anions to take the electrons of the faces' cut bonds. The channel is an unstrained, ordered cell of eight atoms, and not a random alloy. The insulator was melted and quenched between the faces by the learned potential PET-MAD, with every mass set to 25 u, under restraints that keep the channel whole, its back bonds free of anions, the anions apart and the film unpolarised. Then r²SCAN relaxed it for up to about eight steps at one k-point, with the channel's inner planes held, and lined up the two sides by the potentials at their atoms. The insulator's edges are medians over 6 cells of the glass alone, which PET-MAD quenched and r²SCAN relaxed. They are from PBE0 with 1/ε∞ of exact exchange, in one snapshot of PET-MAD's zero-point and 300 K vibrations. The channel's edges are HSE06's at r²SCAN's lattice, with the valence edge raised as spin–orbit coupling raises r²SCAN's. The code is our DFT code, but for the channel's lattice and spin–orbit shift and the glass's ε∞, which are VASP's. The optical permittivity is from r²SCAN in VASP.", "check_against_measurements": {"summary": "This method failed its check, against internal photoemission from one group on 12 channels and photoemission from seven groups on silicon. Between channels, a change in the insulator's conduction edge over the channel's valence edge was 0.68 eV off (root mean square), where 0.5 was allowed and predicting no change gives 0.70. A change of insulator was 0.69 eV off for electrons, against 0.64, and 0.87 for holes, against 0.92. Without silica, both were about twice as far off as predicting no change. Against internal photoemission, the conduction edges of insulators other than silica lay 0.5 eV too low on silicon, on average, and 0.5 eV too high on germanium. Barriers for holes were 0.7 eV too high on average, and Al₂O₃'s and HfO₂'s on silicon 0.9 to 2.3 eV too high. Nine of the alloy channels weren't compared, SiGe among them. The channel's gap, which the barrier for electrons subtracts, is unchecked, as are the density, the permittivity and the bonds.", "properties": {}}, "caveats": ["The potential feels no long-range field, and it sets where the ions near the interface end up, and so the interface's dipole. Melting eight pairs again in r²SCAN moved their mean barriers by up to 0.7 eV, and the standard errors leave that out.", "A stack has a gap if r²SCAN gives it over 0.3 eV at its one k-point. The others are averaged in, and the mean is unsound if they are the majority.", "By our own rule, a cell is partly crystallised if its cations' strongest Bragg peak is over half a perfect crystal's. Glassy ones have 0.15 to 0.4 of it, and some lie between.", "The hybrid's gaps of these glasses can miss those of real films by about 2 eV either way. Silica's is 9.9 eV against a measured 8.9 (Afanas'ev and Stesmans, 2000)."], "percent_of_stacks_with_a_gap": 70.0, "channel_gap_ev": 0.881, "values": {"electron_barrier_ev": 1.57, "hole_barrier_ev": 1.868, "insulator_gap_ev": 4.319, "density_g_cm3": 6.297, "optical_permittivity": 4.193}, "standard_errors_of_sampling": {"electron_barrier_ev": 0.097, "hole_barrier_ev": 0.091, "insulator_gap_ev": 0.095, "density_g_cm3": 0.039, "optical_permittivity": 0.038}, "standard_deviation_between_stacks_ev": 0.234, "with_the_glass_edges_from": {"r2scan": {"electron_barrier_ev": 1.207, "hole_barrier_ev": 1.102}, "hse06": {"electron_barrier_ev": 1.379, "hole_barrier_ev": 1.663}, "dielectric_dependent_pbe0_at_rest": {"electron_barrier_ev": 1.685, "hole_barrier_ev": 1.998}}, "partly_crystallised_but_counted_with_the_rest": {"stacks": "0 of 10", "cells_of_the_glass": "0 of 6"}, "definitions": "The barrier for holes is the channel's valence edge less the insulator's, and that for electrons is the insulator's conduction edge less the channel's. By our own rule, the glass's valence edge passes over one filled level for every 20 anions, which in oxides usually puts it 0.2 to 0.7 eV under the highest, and with nitrogen can put it further. Its conduction edge passes over up to as many empty levels that are spread over fewer than ten atoms.", "run_times": ["r²SCAN and HSE06 on the channel's crystal in our DFT code (8 atoms): 40 s on 16 vCPUs (AMD EPYC).", "melt, quench and vibrations of the glass with PET-MAD, 6 runs (122 atoms): 2,078 to 2,417 s each on 4 vCPUs (AMD EPYC).", "r²SCAN relaxation of the glass in our DFT code, 6 runs (122 atoms): 138 to 551 s each on 16 vCPUs (AMD EPYC).", "levels of the glass in our DFT code, once with HSE06 and twice with dielectric-dependent PBE0, 6 runs (122 atoms): 634 to 1,197 s each on 16 vCPUs (AMD EPYC).", "melt and quench of the insulator on the channel with PET-MAD, 10 runs (246 atoms): 871 to 1,387 s each on 16 vCPUs (AMD EPYC, Intel Xeon).", "r²SCAN relaxation of the stack in our DFT code, 10 runs (246 atoms): 248 to 1,042 s each on 16 vCPUs (AMD EPYC, Intel Xeon)."]}